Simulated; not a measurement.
{"formula": "Tl3Y2NpTe6", "space_group": "C2/m", "property": "relaxed structure and formation energy", "method": {"name": "r²SCAN+rVV10", "program": "dft", "known_error": "On compounds of Pa to Cm in our tests, with or without rVV10, it missed over 50 measured formation enthalpies by 0.07 to 0.08 eV per atom and 147 volumes by 2.2% on average."}, "notes": ["A learned potential took the relaxation's first steps, and DFT finished it. No distortion of lower symmetry was looked for, except any that an order of spins or orbitals brings, so the crystal may be unstable against one.", "The values with spin–orbit coupling rest on a further run, with no atom moved and the spins started along c. All the others leave it out. With Pa to Cm we haven't tested the coupling's effect on the formation energy against measurement, and it can differ much between functionals and between programs.", "The hull is built from a list of measured and predicted phases of these elements, in the same method. Most of those were relaxed by a learned potential and then loosely by DFT, which in a few left the potential's cell as it was.", "In our tests the cohesive energies of 22 transition metals missed by 0.4 eV per atom on average, and a compound carries its elements' errors in proportion.", "In our tests the cohesive energies of Th to Cm missed by up to 1 eV per atom.", "Without spin–orbit coupling, which lowers free atoms of Tl, Pb, Bi and Po, the cohesive energy is too high.", "A label such as Tl1 counts that element's sites, in the structure's order.", "The formation energy is relative to hcp Tl, hcp Y (ferromagnetic in r²SCAN+rVV10, unlike the real metal; the moments lower that metal by about 40 meV per Y atom), α-Np and trigonal Te.", "Our list of phases has no other structure of this formula, so none was compared.", "A partly filled 5f shell has several states in r²SCAN, and a calculation can end in one that is up to 0.1 eV per atom above the lowest, with another gap and another ranking of the magnetic orders.", "The moments on neptunium are the spins alone, without the orbital moment, which opposes the spin and is usually as large or larger. The real moments on neptunium, and their order, may be quite different, or they may vanish.", "Neptunium has no stable isotope, so this crystal is radioactive.", "Its gap is called direct or indirect in the zone of the magnetic cell, which is twice as large as the crystal's primitive cell and folds its bands.", "With moments on an open 5f shell, the gap in r²SCAN+rVV10 was typically one to two thirds of HSE06's in our tests, both without spin–orbit coupling, which may narrow them.", "With spin–orbit coupling a gap in r²SCAN+rVV10 is usually too narrow, so it needn't be nearer the real one than the gap without.", "r²SCAN+rVV10 can choose the wrong magnetic order, or give one to a crystal that really has none."], "caution": "Some of these results are doubtful; see the notes after them.", "structure": {"cell": {"a": 7.72, "b": 13.366, "c": 8.462, "beta": 107.7}, "sites": [["Tl", "2a", 0, 0, 0], ["Tl", "4g", 0, 0.3358, 0], ["Y", "4h", 0, 0.167, 0.5], ["Np", "2d", 0, 0.5, 0.5], ["Te", "4i", 0.2321, 0, 0.7159], ["Te", "8j", 0.2426, 0.3302, 0.718]], "relaxed_in": "r²SCAN+rVV10", "before_relaxation": {"source": "a calculated one from the Alexandria database", "space_group": "C2/m", "cell": {"a": 7.757, "b": 13.434, "c": 8.554, "beta": 107.6}, "sites": [["Tl", "2a", 0, 0, 0], ["Tl", "4g", 0, 0.3345, 0], ["Y", "4h", 0, 0.1669, 0.5], ["Np", "2d", 0, 0.5, 0.5], ["Te", "4i", 0.2341, 0, 0.7138], ["Te", "8j", 0.2401, 0.3315, 0.7145]]}}, "values": {"formation_energy_eV_per_atom": -1.166, "energy_above_hull_meV_per_atom": 2, "cohesive_energy_eV_per_atom": 4.14, "band_gap_eV": 0.94, "gap_is_direct": false, "least_direct_gap_eV": 1.23, "density_g_per_cm3": 7.16, "volume_Å3_per_atom": 34.66, "magnetic_order": "antiferromagnetic", "kind_of_order_is_decided_in_this_method": false, "net_moment_μB_per_formula_unit": 0.0, "formation_energy_with_spin_orbit_eV_per_atom": -1.111, "band_gap_with_spin_orbit_eV": 0.72, "dimensions_of_bonding": 3, "is_polar": false, "nearest_neighbours_Å": {"Y–Te": 3.09, "Np–Te": 3.15, "Tl–Te": 3.41}, "neighbours": {"Tl1": "6 Te (2 at 3.41 and 4 at 3.45 Å) [TlTe₆ octahedron, angles 80 to 100°]", "Tl2": "6 Te (2 at 3.42, 2 at 3.44 and 2 at 3.45 Å) [TlTe₆ octahedron, angles 80 to 101°]", "Y": "6 Te at 3.09 Å [YTe₆ octahedron]", "Np": "6 Te (2 at 3.15 and 4 at 3.16 Å) [NpTe₆ octahedron]", "Te1": "2 Y at 3.09 Å, 1 Np at 3.15 Å and 3 Tl (1 at 3.41 and 2 at 3.44 Å)", "Te2": "2 Y at 3.09 Å, 1 Np at 3.16 Å and 3 Tl (1 at 3.42 and 2 at 3.45 Å)"}, "lowest_mixture_of_other_formulas": [{"formula": "TlYTe2", "space_group": "R-3m", "share_of_atoms": 0.667, "formation_energy_eV_per_atom": -1.244, "structure_is_from": "the Materials Project"}, {"formula": "TlNpTe2", "space_group": "R-3m", "share_of_atoms": 0.333, "formation_energy_eV_per_atom": -1.017, "structure_is_from": "OQMD"}], "energy_above_that_mixture_meV_per_atom": 2}, "notes_on_the_results": {"notes": ["Through its 6 Te, each Tl shares edges with 6 Tl, 4 Y and 2 Np, and corners with 4 Y and 2 Np. Through its 6 Te, Y shares edges with 6 Tl, 3 Y and 3 Np, and corners with 6 Tl. Through its 6 Te, Np shares edges with 6 Tl and 6 Y, and corners with 6 Tl.", "The magnetic order is undecided, since the lowest states are too close to rank with confidence.", "Its band edges weren't searched for again with spin–orbit coupling, so its gap with that may be too wide."]}, "run_times": {"relaxation_and_ground_state": ["The learned potential PET-OMat, first guess at the structure, which DFT may not use (12 atoms): 9 s on 4 vCPUs (AMD EPYC).", "r²SCAN+rVV10 single point, 4 runs (12 atoms, spin-polarised): from 56 s (3×3×3 k-mesh, light settings) to 2.1 min (3×3×3 k-mesh) on 4 vCPUs (Intel Xeon), summing to 4.9 min.", "r²SCAN+rVV10 single point, 8 runs (spin-polarised): from 19 s (12 atoms, 36 k-points, light settings) to 21 min (24 atoms, 50 k-points) on 16 vCPUs (Intel Xeon), summing to 26 min.", "r²SCAN+rVV10 relaxation, with its SCF unconverged, 4 runs (spin-polarised): from 89 s (12 atoms, 3×3×3 k-mesh, 2 steps) to 18 min (24 atoms, 50 k-points, 1 step) on 16 vCPUs, summing to 32 min.", "r²SCAN+rVV10 relaxation (12 atoms, 3×3×3 k-mesh, spin-polarised, 6 steps): 13 min on 16 vCPUs (Intel Xeon).", "r²SCAN+rVV10 relaxation, 3 runs (spin-polarised, 2 steps): from 6.7 min (12 atoms, 100 k-points) to 18 min (24 atoms, 50 k-points) on 32 vCPUs (Intel Xeon), summing to 38 min.", "r²SCAN+rVV10 single point with band energies, 4 runs (24 atoms, spin-polarised): from 85 s (16 k-points, bands at 11 k-points) to 6.0 min (50 k-points, bands at 81 k-points) on 16 vCPUs, summing to 15 min.", "r²SCAN+rVV10+SOC single point with band energies (24 atoms, 16 k-points, bands at 11 k-points): 27 min on 32 vCPUs (Intel Xeon).", "Together these used 58 vCPU-hours."]}}